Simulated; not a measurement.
{"formula": "Ba3Np2O7", "space_group": "I4/mmm", "property": "magnetic ground state among collinear orders", "method": {"name": "r²SCAN+U (U = 1 eV on Np)", "program": "dft", "known_error": "Our tests don't give its error for the magnetic order of a compound of Np or Pu, and it can choose the wrong order, or give one to a crystal that really has none."}, "notes": ["The moments are spins alone, and a site's is that within a sphere whose radius is about 0.4 of its atom's shortest bond.", "The values with spin–orbit coupling rest on a further run, with no atom moved and the spins started along c. All the others leave it out. A small change in an actinide's spin doesn't show that the coupling matters little.", "The moments on neptunium are the spins alone, without the orbital moment, which opposes the spin and is usually as large or larger. The real moments on neptunium, and their order, may be quite different, or they may vanish.", "With spin–orbit coupling a gap in r²SCAN+U is usually too narrow, so it needn't be nearer the real one than the gap without."], "caution": "Some of these results are doubtful; see the notes after them.", "structure": {"cell": {"a": 4.448, "c": 22.287}, "sites": [["Ba", "2a", 0, 0, 0], ["Ba", "4e", 0, 0, 0.1873], ["Np", "4e", 0, 0, 0.4], ["O", "2b", 0, 0, 0.5], ["O", "4e", 0, 0, 0.3], ["O", "8g", 0, 0.5, 0.0981]], "relaxed_in": "r²SCAN+U (U = 1 eV on Np)", "starting_structure": "a calculated one from the Alexandria database"}, "values": {"magnetic_order": "antiferromagnetic", "kind_of_order_is_decided_in_this_method": true, "net_moment_μB_per_formula_unit": 0.0, "site_moments_μB": {"Np": [2.59, -2.59]}, "with_spin_orbit": {"sizes_of_spin_moments_μB": {"Np": 2.45}}, "without_it_on_the_same_k_points": {"sizes_of_spin_moments_μB": {"Np": 2.59}}, "list_of_orders": [{"order": "the ground state's order (spins opposed in all of the Np–Np pairs at 4.45 Å and half at 7.39 Å)", "energy_meV_per_magnetic_atom": -9.3}, {"order": "spins opposed in 4/5 of the Np–Np pairs at 4.45 Å and half at 7.39 Å", "energy_meV_per_magnetic_atom": -7.4}, {"order": "spins opposed in 3/5 of the Np–Np pairs at 4.45 Å and half at 7.39 Å", "energy_meV_per_magnetic_atom": -5.8}, {"order": "spins opposed in 2/5 of the Np–Np pairs at 4.45 Å and half at 7.39 Å", "energy_meV_per_magnetic_atom": -3.8}, {"order": "parallel spins", "energy_meV_per_magnetic_atom": 0}]}, "ground_state": {"method": "r²SCAN+U", "program": "dft", "energy_above_hull_meV_per_atom": 26}, "notes_on_the_results": {"notes": ["By their coarse meshes of k-points, the list's energies can be several meV off.", "Spins are opposed in all of the Np–Np pairs at 4.45 Å and in none at 6.29 Å. The pairs that O bridges at over 140° are Np–O–Np at 4.45 Å (178 to 180°), all opposed.", "This is the lowest state found from nine collinear starts. The list's distances and energies, per Np, are from rougher runs with fewer k-points, on the structure relaxed from parallel spins. With the full k-points, and relaxed only where that promised a gain, this state lies 9.2 meV per Np below parallel spins. Relaxing this order promised next to no gain, so its structure is the one to which the parallel start relaxed. The list leaves out further states, from −2.5 up.", "The electrons with a U may settle in several states, and this is the lowest that a search found in this cell."]}}